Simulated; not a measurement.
{"formula": "CaIrF6", "space_group": "C2/m", "property": "magnetic ground state among collinear orders", "method": {"name": "r²SCAN", "program": "The DFT code, and the DFT code for spin–orbit coupling, in r²SCAN's locally collinear form", "known_error": "On insulators without a U in our tests, it told rightly whether a magnet has a net moment or is an antiferromagnet in 124 of 135, missed measured ordered moments by 0.4 μB on average, and gave an order to 9 of 22 that really have none. Its competing phases and elements may have used any of our builds. Put on one zero, their energies agreed within 0.13 meV per atom in nine of ten, but about one magnetic run in fifty ended in another state."}, "notes": ["The moments are spins alone, and a site's is that within a sphere whose radius is about 0.4 of its atom's shortest bond. That holds only a third to three quarters of a 4d or 5d ion's spin.", "A label such as F2 counts that element's sites, in the structure's order.", "The values with spin–orbit coupling rest on a further run, with no atom moved and the spins started along c. All the others leave it out."], "caution": "Some of these results are doubtful; see the notes after them.", "values": {"magnetic_order": "antiferromagnetic", "kind_of_order_is_decided_in_this_method": true, "net_moment_μB_per_formula_unit": 0.0, "site_moments_μB": {"Ir": [0.51, -0.51], "F2": [0.06, -0.06]}, "with_spin_orbit": {"sizes_of_spin_moments_μB": {"Ir": 0.02}}, "without_it_on_the_same_k_points": {"sizes_of_spin_moments_μB": {"Ir": 0.52}}, "list_of_orders": [{"order": "the ground state's order (spins opposed in all of the Ir–Ir pairs at 5.65 Å and half at 5.68 Å)", "energy_meV_per_magnetic_atom": -1.2}, {"order": "spins opposed in none of the Ir–Ir pairs at 5.65 Å and half at 5.68 Å", "energy_meV_per_magnetic_atom": -1.0}, {"order": "spins opposed in all of the Ir–Ir pairs at 5.65 Å and none at 5.68 Å", "energy_meV_per_magnetic_atom": -0.2}, {"order": "spins opposed in all of the Ir–Ir pairs at 5.65 Å and all at 5.68 Å", "energy_meV_per_magnetic_atom": -0.1}, {"order": "parallel spins", "energy_meV_per_magnetic_atom": 0}]}, "structure": {"cell": {"a": 9.845, "b": 5.891, "c": 5.648, "beta": 125.88}, "sites": [["Ca", "2a", 0, 0, 0], ["Ir", "2d", 0, 0.5, 0.5], ["F", "4i", 0.2676, 0, 0.384], ["F", "8j", 0.0586, 0.2692, 0.7855]], "relaxed_in": "r²SCAN", "starting_structure": "a calculated one from the Alexandria database"}, "ground_state": {"method": "r²SCAN", "program": "The DFT code, and the DFT code for spin–orbit coupling, in r²SCAN's locally collinear form", "energy_above_hull_meV_per_atom": 6}, "notes_on_the_results": {"notes": ["By their coarse meshes of k-points, the list's energies can be several meV off.", "The crystal's relaxation moved far from the starting structure.", "The crystal lies 6 meV per atom above another structure of this formula, one built by analogy with a form of CaRhF₆, in space group R-3.", "Spins are opposed in all of the Ir–Ir pairs at 5.65 Å and in half at 5.68 Å. The spins form alternating (1 1 −1) layers, 4.1 Å apart.", "This is the lowest state found from 11 collinear starts. The list's distances and energies, per Ir, are from rougher runs with fewer k-points, on the structure relaxed from parallel spins. With the full k-points, and relaxed only where that promised a gain, this state lies 1.2 meV per Ir below parallel spins. Relaxing this order promised next to no gain, so its structure is the one to which the parallel start relaxed. The list leaves out further states, from +0.2 up.", "Without a U, the gap in r²SCAN of a compound with moments on an open d shell can be several times too narrow.", "In a run with spin–orbit coupling, the spin density nearly cancels within each atom and over the cell, but it doesn't vanish. The magnetic orders were compared without the coupling, which can change which is lowest.", "The two runs' gaps are 0.82 eV with the coupling and 0.59 eV without it, and the gap that is given adds that change to the ground state's own. The spins' common axis was held where it started, and another may be lower in energy.", "With spin–orbit coupling, Ir's spin density can point many ways within each atom, and r²SCAN has no unique form for that. The run with it takes the locally collinear form, which follows the spin's direction at each point. The gap and Ir's spin can depend strongly on that choice, and on the code. The projected form, which is the DFT code's default and takes only the spin along one axis, tends to give narrower gaps, and the multicollinear form wider ones. None is known to be the most accurate.", "The integral of the spin density's size, whatever its direction, is 1.07 μB per formula unit with the coupling and 1.08 without it."]}}